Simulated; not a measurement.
{"series": "Core levels of the products of the adsorption of SiHCl3 on hydroxylated amorphous oxides", "what_changes": "the oxide", "about": "These values are gathered from the members' own records, and the series may have further members that aren't given here. A pair of members is compared in the methods that have both. The methods disagree on it if two put it in opposite orders, each by more than any stated margin, and it's otherwise too close to tell if one is within that margin. Signs are counted likewise. A percentage is null where the mean size is within the margin. Agreement between methods doesn't show that they're right.", "quantities": [{"quantity": "Si 2p3/2 binding energy from the clean face's vacuum level, in eV", "methods_and_checks": ["Plane-wave PAW DFT in VASP 6.6.1, as the difference of total energies with and without a core hole, corrected on a surface for the hole's periodic images. Each functional takes the same structure, which r²SCAN+rVV10 in our DFT code relaxed, mostly from a learned potential's proposal. Each element's binding energies are tied to one measured line, so the functionals' agreement on their size shows little, and it's their changes between members that test them. The runs have a frozen core, and on our test molecules r²SCAN's 2p shifts of Al, Si, P and S were on average 6 to 7% larger than all-electron PySCF's, by up to 0.6 eV, and some metals' were off by as large a share or more. A small shift whose initial- and final-state parts nearly cancel can be off by a larger one. A member with unlike atoms of an element gives the sort that its note names. Unless the quantity names an element, that atom can be of another element from one member to the next, as the one that binds comes first. Outside metals each face has its own zero, its vacuum level, so a change of binding energy between faces includes that of their potentials, and spectra wouldn't show it as it stands. Members can differ in their site and coverage, and their own records have the known errors."], "members": [{"member": "amorphous Al₂O₃ with 7.2 OH per nm²", "note": "2p3/2 of Si in Cl2HSi, bonded to H and 2 Cl, and to O of the surface; its sort is unchecked against measurements", "r²SCAN": 108.01, "HSE06": 108.08, "PBEsol": 107.78}, {"member": "amorphous InGaZnO₄ with 6.9 OH per nm²", "note": "2p3/2 of Si in Cl2HSi, bonded to H and 2 Cl, and to O of the surface; its sort is unchecked against measurements", "r²SCAN": 107.91, "HSE06": 108.03, "PBEsol": 107.68}], "agreement": {"margin": 0.1, "all methods": {"on_each_member's_sign": {"agree": 2, "disagree": 0}, "on_each_pair's_order": {"agree": 0, "disagree": 0, "too_close_to_tell": 1}}, "HSE06 against r²SCAN": {"on_each_member's_sign": {"agree": 2, "disagree": 0}, "on_each_pair's_order": {"agree": 0, "disagree": 0, "too_close_to_tell": 1}, "mean_difference": 0.095, "mean_absolute_difference_as_percent_of_the_mean_size": 0.1, "mean_absolute_difference_in_changes_between_members_as_percent_of_their_mean_size": 50.0}, "PBEsol against r²SCAN": {"on_each_member's_sign": {"agree": 2, "disagree": 0}, "on_each_pair's_order": {"agree": 0, "disagree": 0, "too_close_to_tell": 1}, "mean_difference": -0.23, "mean_absolute_difference_as_percent_of_the_mean_size": 0.2, "mean_absolute_difference_in_changes_between_members_as_percent_of_their_mean_size": 0.0}}}, {"quantity": "shift from free SiHCl3's Si bonded to H and 3 Cl, in eV", "methods_and_checks": ["Plane-wave PAW DFT in VASP 6.6.1, as the difference of total energies with and without a core hole, corrected on a surface for the hole's periodic images. Each functional takes the same structure, which r²SCAN+rVV10 in our DFT code relaxed, mostly from a learned potential's proposal. Each element's binding energies are tied to one measured line, so the functionals' agreement on their size shows little, and it's their changes between members that test them. The runs have a frozen core, and on our test molecules r²SCAN's 2p shifts of Al, Si, P and S were on average 6 to 7% larger than all-electron PySCF's, by up to 0.6 eV, and some metals' were off by as large a share or more. A small shift whose initial- and final-state parts nearly cancel can be off by a larger one. A member with unlike atoms of an element gives the sort that its note names. Unless the quantity names an element, that atom can be of another element from one member to the next, as the one that binds comes first. Outside metals each face has its own zero, its vacuum level, so a change of binding energy between faces includes that of their potentials, and spectra wouldn't show it as it stands. Members can differ in their site and coverage, and their own records have the known errors."], "members": [{"member": "amorphous Al₂O₃ with 7.2 OH per nm²", "note": "2p3/2 of Si in Cl2HSi, bonded to H and 2 Cl, and to O of the surface; counted from free SiHCl3's Si bonded to H and 3 Cl; its sort is unchecked against measurements", "r²SCAN": -1.53, "HSE06": -1.53, "PBEsol": -1.6}, {"member": "amorphous InGaZnO₄ with 6.9 OH per nm²", "note": "2p3/2 of Si in Cl2HSi, bonded to H and 2 Cl, and to O of the surface; counted from free SiHCl3's Si bonded to H and 3 Cl; its sort is unchecked against measurements", "r²SCAN": -1.64, "HSE06": -1.58, "PBEsol": -1.7}], "agreement": {"margin": 0.1, "all methods": {"on_each_member's_sign": {"agree": 2, "disagree": 0}, "on_each_pair's_order": {"agree": 0, "disagree": 0, "too_close_to_tell": 1}}, "HSE06 against r²SCAN": {"on_each_member's_sign": {"agree": 2, "disagree": 0}, "on_each_pair's_order": {"agree": 0, "disagree": 0, "too_close_to_tell": 1}, "mean_difference": 0.03, "mean_absolute_difference_as_percent_of_the_mean_size": 1.9, "mean_absolute_difference_in_changes_between_members_as_percent_of_their_mean_size": 54.5}, "PBEsol against r²SCAN": {"on_each_member's_sign": {"agree": 2, "disagree": 0}, "on_each_pair's_order": {"agree": 0, "disagree": 0, "too_close_to_tell": 1}, "mean_difference": -0.065, "mean_absolute_difference_as_percent_of_the_mean_size": 4.1, "mean_absolute_difference_in_changes_between_members_as_percent_of_their_mean_size": 9.1}}}, {"quantity": "Cl 2p3/2 binding energy from the clean face's vacuum level, in eV", "methods_and_checks": ["Plane-wave PAW DFT in VASP 6.6.1, as the difference of total energies with and without a core hole, corrected on a surface for the hole's periodic images. Each functional takes the same structure, which r²SCAN+rVV10 in our DFT code relaxed, mostly from a learned potential's proposal. Each element's binding energies are tied to one measured line, so the functionals' agreement on their size shows little, and it's their changes between members that test them. The runs have a frozen core, and on our test molecules r²SCAN's 2p shifts of Al, Si, P and S were on average 6 to 7% larger than all-electron PySCF's, by up to 0.6 eV, and some metals' were off by as large a share or more. A small shift whose initial- and final-state parts nearly cancel can be off by a larger one. A member with unlike atoms of an element gives the sort that its note names. Unless the quantity names an element, that atom can be of another element from one member to the next, as the one that binds comes first. Outside metals each face has its own zero, its vacuum level, so a change of binding energy between faces includes that of their potentials, and spectra wouldn't show it as it stands. Members can differ in their site and coverage, and their own records have the known errors."], "members": [{"member": "amorphous Al₂O₃ with 7.2 OH per nm²", "note": "2p3/2 of Cl, bonded to Al of the surface; its sort is unchecked against measurements", "r²SCAN": 203.41, "HSE06": 203.4, "PBEsol": 203.41}, {"member": "amorphous InGaZnO₄ with 6.9 OH per nm²", "note": "2p3/2 of Cl, bonded to Ga of the surface; its sort is unchecked against measurements", "r²SCAN": 203.52, "HSE06": 203.56, "PBEsol": 203.48}], "agreement": {"margin": 0.1, "all methods": {"on_each_member's_sign": {"agree": 2, "disagree": 0}, "on_each_pair's_order": {"agree": 0, "disagree": 0, "too_close_to_tell": 1}}, "HSE06 against r²SCAN": {"on_each_member's_sign": {"agree": 2, "disagree": 0}, "on_each_pair's_order": {"agree": 1, "disagree": 0}, "mean_difference": 0.015, "mean_absolute_difference_as_percent_of_the_mean_size": 0.0, "mean_absolute_difference_in_changes_between_members_as_percent_of_their_mean_size": 45.5}, "PBEsol against r²SCAN": {"on_each_member's_sign": {"agree": 2, "disagree": 0}, "on_each_pair's_order": {"agree": 0, "disagree": 0, "too_close_to_tell": 1}, "mean_difference": -0.02, "mean_absolute_difference_as_percent_of_the_mean_size": 0.0, "mean_absolute_difference_in_changes_between_members_as_percent_of_their_mean_size": 36.4}}}, {"quantity": "shift from free SiHCl3's Cl bonded to Si, in eV", "methods_and_checks": ["Plane-wave PAW DFT in VASP 6.6.1, as the difference of total energies with and without a core hole, corrected on a surface for the hole's periodic images. Each functional takes the same structure, which r²SCAN+rVV10 in our DFT code relaxed, mostly from a learned potential's proposal. Each element's binding energies are tied to one measured line, so the functionals' agreement on their size shows little, and it's their changes between members that test them. The runs have a frozen core, and on our test molecules r²SCAN's 2p shifts of Al, Si, P and S were on average 6 to 7% larger than all-electron PySCF's, by up to 0.6 eV, and some metals' were off by as large a share or more. A small shift whose initial- and final-state parts nearly cancel can be off by a larger one. A member with unlike atoms of an element gives the sort that its note names. Unless the quantity names an element, that atom can be of another element from one member to the next, as the one that binds comes first. Outside metals each face has its own zero, its vacuum level, so a change of binding energy between faces includes that of their potentials, and spectra wouldn't show it as it stands. Members can differ in their site and coverage, and their own records have the known errors."], "members": [{"member": "amorphous Al₂O₃ with 7.2 OH per nm²", "note": "2p3/2 of Cl, bonded to Al of the surface; counted from free SiHCl3's Cl bonded to Si; its sort is unchecked against measurements", "r²SCAN": -3.19, "HSE06": -3.2, "PBEsol": -3.18}, {"member": "amorphous InGaZnO₄ with 6.9 OH per nm²", "note": "2p3/2 of Cl, bonded to Ga of the surface; counted from free SiHCl3's Cl bonded to Si; its sort is unchecked against measurements", "r²SCAN": -3.08, "HSE06": -3.04, "PBEsol": -3.11}], "agreement": {"margin": 0.1, "all methods": {"on_each_member's_sign": {"agree": 2, "disagree": 0}, "on_each_pair's_order": {"agree": 0, "disagree": 0, "too_close_to_tell": 1}}, "HSE06 against r²SCAN": {"on_each_member's_sign": {"agree": 2, "disagree": 0}, "on_each_pair's_order": {"agree": 1, "disagree": 0}, "mean_difference": 0.015, "mean_absolute_difference_as_percent_of_the_mean_size": 0.8, "mean_absolute_difference_in_changes_between_members_as_percent_of_their_mean_size": 45.5}, "PBEsol against r²SCAN": {"on_each_member's_sign": {"agree": 2, "disagree": 0}, "on_each_pair's_order": {"agree": 0, "disagree": 0, "too_close_to_tell": 1}, "mean_difference": -0.01, "mean_absolute_difference_as_percent_of_the_mean_size": 0.6, "mean_absolute_difference_in_changes_between_members_as_percent_of_their_mean_size": 36.4}}}, {"quantity": "shift from the substrate's own line, of a surface atom that the species has changed, in eV", "methods_and_checks": ["Plane-wave PAW DFT in VASP 6.6.1, as the difference of total energies with and without a core hole, corrected on a surface for the hole's periodic images. Each functional takes the same structure, which r²SCAN+rVV10 in our DFT code relaxed, mostly from a learned potential's proposal. Each element's binding energies are tied to one measured line, so the functionals' agreement on their size shows little, and it's their changes between members that test them. The runs have a frozen core, and on our test molecules r²SCAN's 2p shifts of Al, Si, P and S were on average 6 to 7% larger than all-electron PySCF's, by up to 0.6 eV, and some metals' were off by as large a share or more. A small shift whose initial- and final-state parts nearly cancel can be off by a larger one. A member with unlike atoms of an element gives the sort that its note names. Unless the quantity names an element, that atom can be of another element from one member to the next, as the one that binds comes first. Outside metals each face has its own zero, its vacuum level, so a change of binding energy between faces includes that of their potentials, and spectra wouldn't show it as it stands. Members can differ in their site and coverage, and their own records have the known errors."], "members": [{"member": "amorphous Al₂O₃ with 7.2 OH per nm²", "note": "2p3/2 of surface Al bonded to 4 O, and to Cl of the species; its sort is unchecked against measurements", "r²SCAN": 0.11, "HSE06": 0.1, "PBEsol": 0.1}, {"member": "amorphous InGaZnO₄ with 6.9 OH per nm²", "note": "1s of surface O bonded to Zn and Ga, and to Si of the species; its sort is unchecked against measurements", "r²SCAN": 2.1, "HSE06": 2.12, "PBEsol": 2.02}], "agreement": {"margin": 0.1, "all methods": {"on_each_member's_sign": {"agree": 1, "disagree": 0, "too_close_to_tell": 1}, "on_each_pair's_order": {"agree": 1, "disagree": 0}}, "HSE06 against r²SCAN": {"on_each_member's_sign": {"agree": 1, "disagree": 0, "too_close_to_tell": 1}, "on_each_pair's_order": {"agree": 1, "disagree": 0}, "mean_difference": 0.005, "mean_absolute_difference_as_percent_of_the_mean_size": 1.4, "mean_absolute_difference_in_changes_between_members_as_percent_of_their_mean_size": 1.5}, "PBEsol against r²SCAN": {"on_each_member's_sign": {"agree": 1, "disagree": 0, "too_close_to_tell": 1}, "on_each_pair's_order": {"agree": 1, "disagree": 0}, "mean_difference": -0.045, "mean_absolute_difference_as_percent_of_the_mean_size": 4.1, "mean_absolute_difference_in_changes_between_members_as_percent_of_their_mean_size": 3.5}}}]}